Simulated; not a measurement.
{"material": "ZrO2 with Gd on 12.5% of the cation sites, Ti on 6.25% of the cation sites and compensating vacancies on 3.12% of the O sites, stress-free", "wanted": "its permittivity, stiffness and piezoelectric constants", "series": ["Fluorite oxides with 4 Gd on cation sites, 2 Ti on cation sites and 2 anion vacancies, in a cell of 32 formula units, stress-free: the host changes", "ZrO2 with 4 X on cation sites, 2 Ti on cation sites and 2 anion vacancies, in a cell of 32 formula units, stress-free: the element X changes", "ZrO2 with 4 Gd on cation sites, 2 X on cation sites and 2 anion vacancies, in a cell of 32 formula units, stress-free: the element X changes", "ZrO2 with 2n Gd on cation sites, n Ti on cation sites and n anion vacancies, in a cell of 32 formula units, stress-free: the number n changes"], "method": "Plane-wave PAW DFT in our DFT code, at 0 K, in a neutral periodic cell of 32 formula units, Zr26Gd4Ti2O62, with a smooth cutoff centred at 570 eV (510 in HSE06). Structures were searched with the learned potential PET-MAD, and relaxed on the forces of r²SCAN+rVV10. The cations are in one fixed quasi-random arrangement. Vacancies and guest anions are on the lowest sites that a search of each stress-free phase found. The search for the tetragonal phase leans against forms in which Hf and Zr lose their eighth bond, so such a form can lie lower. The cell's edges are relaxed and its angles held, but for the monoclinic one. The 4f shell of Gd is held in the core. Values in r²SCAN, PBEsol, LDA and HSE06 are each relaxed again in that functional, on its own lattice. Gaps are between the last filled and the first empty level on four k-points that include Γ, after a search for lower electronic states. Optical permittivities and Born charges are by perturbation theory, on k-points that our DFT code refines. The ions' harmonic response, the stiffness and the Berry phases are by finite differences on the k-point (¼, ¼, ¼), and in HSE06 on those four points.", "definitions": "Permittivities are relative and at fixed strain, stiffnesses are at fixed field, and piezoelectric constants are the proper ones. All are those of one domain, with no part from moving walls, hopping defects or a change of phase. Axes 1, 2 and 3 are x, y and z, which lie along or near each cell's a, b and c. In the polar phase a is the long axis, and c points along the polarisation as counted from the fluorite structure. The tetragonal phase has a cell like the fluorite's, and its fourfold axis is that of its largest shift, which is usually a. d33f is along c, with the plane across it clamped. A mean is a third of the trace. The effective polar frequency is that at which one vibration with all the Born charges' strength would give the ions' part of the permittivity. The shifts are means along axis 3, for a field or a strain along it, and linearity is tested only there. Coordinations are Hoppe's effective ones.", "known_errors": ["Mean errors of r²SCAN+rVV10 against measurements at room temperature, with marks that were set beforehand: monoclinic and polar fluorites' static permittivity, 17% on 4 values (mark 25%); bulk yttria-stabilised zirconia's static permittivity, 21% on 4 values (mark 20%) and 44% on 1 change with doping, which misses; doped tetragonal and cubic films' static permittivity, 41% on 6 values (mark 25%), which misses; yttria-stabilised zirconia's optical permittivity, 9% on 1 value (mark 10%).", "For HfO2 and its alloys alone, the sizes were off by these amounts: static permittivity −31 to +145% (8 values).", "For ZrO2 and its alloys alone, the sizes were off by these amounts: static permittivity −11 to +27% (6 values); optical permittivity +9% (1 value).", "Laboratories differ by up to about half on these permittivities. Stiffnesses, piezoelectric constants, strained films and uncompensated vacancies weren't checked against measurements.", "Against denser k-meshes, in one or two doped cells, the semilocal permittivities, stiffnesses and e33 moved by 0.2% at most, and the shears' e by under 2%, but the one k-point splits tetragonal HfO2's two equal principal values by up to 6%.", "In 16 polar cells VASP, along our DFT code's patterns of shifts, differed on average by 2.9% in the ions' part of ε33, 3.7% in e33 and 0.6% in C33.", "In 3 doped hafnias, the standard deviation between two or three quasi-random arrangements was 0 to 2% in the monoclinic phase's mean static permittivity, 1 to 5% in the polar one's, 18 to 39% in the tetragonal one's and 7 to 43% in e33.", "In 5 doped zirconias, the standard deviation between two or three quasi-random arrangements was 0 to 1% in the monoclinic phase's mean static permittivity, 1 to 10% in the polar one's, 2 to 7% in the tetragonal one's and 3 to 32% in e33."], "doubts": ["Some of these results are doubtful; see the notes after them."], "phases": {"polar orthorhombic (Pca2₁)": {"mean_static_permittivity": {"r²SCAN+rVV10": 27.0, "r²SCAN": 27.8, "PBEsol": 28.5, "LDA": 27.4, "HSE06": 26.8}, "static_permittivity_11_22_33": {"r²SCAN+rVV10": [22.6, 27.8, 30.7], "r²SCAN": [23.3, 29.0, 31.1], "PBEsol": [23.8, 29.9, 31.6], "LDA": [22.4, 27.9, 31.8], "HSE06": [22.6, 27.9, 29.9]}, "mean_optical_permittivity": {"r²SCAN+rVV10": 4.99, "r²SCAN": 4.97, "PBEsol": 5.44, "LDA": 5.43, "HSE06": 4.62}, "e33_C_per_m2": {"r²SCAN+rVV10": -0.67, "r²SCAN": -0.57, "PBEsol": -0.61, "LDA": -0.65, "HSE06": -0.54}, "e31_C_per_m2": {"r²SCAN+rVV10": -0.56, "r²SCAN": -0.71, "PBEsol": -0.42, "LDA": -0.06, "HSE06": -0.77}, "e32_C_per_m2": {"r²SCAN+rVV10": -0.6, "r²SCAN": -0.59, "PBEsol": -0.53, "LDA": -0.44, "HSE06": -0.55}, "e15_C_per_m2": {"r²SCAN+rVV10": 0.05, "r²SCAN": 0.02, "PBEsol": 0.06, "LDA": 0.14, "HSE06": 0.03}, "e24_C_per_m2": {"r²SCAN+rVV10": 0.77, "r²SCAN": 0.78, "PBEsol": 0.81, "LDA": 0.85, "HSE06": 0.7}, "d33_pm_per_V": {"r²SCAN+rVV10": -1.2, "r²SCAN": -0.8, "PBEsol": -1.2, "LDA": -1.6, "HSE06": -0.7}, "d31_pm_per_V": {"r²SCAN+rVV10": -0.9, "r²SCAN": -1.6, "PBEsol": -0.4, "LDA": 0.8, "HSE06": -1.8}, "d32_pm_per_V": {"r²SCAN+rVV10": -0.9, "r²SCAN": -0.8, "PBEsol": -0.9, "LDA": -0.9, "HSE06": -0.6}, "d15_pm_per_V": {"r²SCAN+rVV10": 0.7, "r²SCAN": 0.3, "PBEsol": 0.9, "LDA": 2.2, "HSE06": 0.5}, "d24_pm_per_V": {"r²SCAN+rVV10": 11.0, "r²SCAN": 11.4, "PBEsol": 12.1, "LDA": 12.2, "HSE06": 10.0}, "d33f_pm_per_V": {"r²SCAN+rVV10": -1.82, "r²SCAN": -1.54, "PBEsol": -1.7, "LDA": -1.74, "HSE06": -1.41}, "C11_C22_C33_GPa": {"r²SCAN+rVV10": [340, 377, 370], "r²SCAN": [330, 372, 370], "PBEsol": [329, 364, 358], "LDA": [350, 386, 373], "HSE06": [333, 381, 382]}, "C23_C13_C12_GPa": {"r²SCAN+rVV10": [127, 108, 139], "r²SCAN": [124, 103, 132], "PBEsol": [125, 106, 136], "LDA": [135, 118, 149], "HSE06": [125, 101, 130]}, "C44_C55_C66_GPa": {"r²SCAN+rVV10": [71, 64, 81], "r²SCAN": [70, 61, 80], "PBEsol": [67, 60, 78], "LDA": [71, 64, 81], "HSE06": [72, 61, 81]}, "Hill_bulk_and_shear_moduli_GPa": {"r²SCAN+rVV10": [203, 88], "r²SCAN": [198, 86], "PBEsol": [198, 84], "LDA": [212, 87], "HSE06": [200, 88]}, "gap_eV": {"r²SCAN+rVV10": 3.4, "r²SCAN": 3.39, "PBEsol": 3.02, "LDA": 3.03, "HSE06": 4.68}, "lattice_constants_A": {"r²SCAN+rVV10": [5.239, 5.117, 5.12], "r²SCAN": [5.256, 5.128, 5.134], "PBEsol": [5.226, 5.105, 5.108], "LDA": [5.178, 5.069, 5.068], "HSE06": [5.241, 5.114, 5.12]}, "what_explains_them_in_r²SCAN+rVV10": {"volume_per_cation_site_A3": 34.32, "density_g_per_cm3": 6.181, "by_element": {"Gd": {"coordination": 7.0, "bond_A": 2.323, "bader_charge_e": 2.21, "mean_born_charge_e": 4.09, "shift_against_O_pm_per_MV_per_cm": 1.18, "shift_against_O_pm_per_percent_of_strain": -1.4}, "Zr": {"coordination": 6.6, "bond_A": 2.143, "bader_charge_e": 2.68, "mean_born_charge_e": 5.34, "shift_against_O_pm_per_MV_per_cm": 1.08, "shift_against_O_pm_per_percent_of_strain": -0.51}, "Ti": {"coordination": 5.3, "bond_A": 1.955, "bader_charge_e": 2.32, "mean_born_charge_e": 4.92, "shift_against_O_pm_per_MV_per_cm": 1.06, "shift_against_O_pm_per_percent_of_strain": -0.82}, "O": {"coordination": 3.3, "bond_A": 2.139, "bader_charge_e": -1.34, "mean_born_charge_e": -2.66}}, "largest_shear_stress_that_the_held_shape_leaves_GPa": 0.3, "anions'_mean_polar_shift_A": 0.212, "vacancies'_and_guest_anions'_sites": [{"what": "anion vacancy", "bonded_sites": ["Ti", "Ti", "Zr"], "nearest_dopant_A": 2.0, "nearest_vacancy_A": 4.8}, {"what": "anion vacancy", "bonded_sites": ["Zr", "Zr", "Zr"], "nearest_dopant_A": 3.6, "nearest_vacancy_A": 4.8}], "effective_polar_frequency_per_cm": 283, "ions'_part_of_the_permittivity_33": {"linear": 25.7, "between fields of ±1 MV/cm": 26.0}, "with_the_ions_clamped": {"e33_C_per_m2": 0.46, "C33_GPa": 421}, "ions'_part_of_e33_C_per_m2": {"linear": -1.13, "between strains of ±0.5%": -1.14}}}, "tetragonal (P4₂/nmc)": {"mean_static_permittivity": {"r²SCAN+rVV10": 34.5, "r²SCAN": 39.6, "PBEsol": 35.8, "LDA": 32.4, "HSE06": 32.0}, "static_permittivity's_principal_values": {"r²SCAN+rVV10": [28.1, 36.1, 39.3], "r²SCAN": [29.0, 40.9, 48.8], "PBEsol": [28.7, 31.5, 47.2], "LDA": [28.5, 33.9, 34.7], "HSE06": [26.7, 33.5, 35.8]}, "mean_optical_permittivity": {"r²SCAN+rVV10": 5.05, "r²SCAN": 5.02, "PBEsol": 5.48, "LDA": 5.52, "HSE06": 4.66}, "gap_eV": {"r²SCAN+rVV10": 3.74, "r²SCAN": 3.74, "PBEsol": 3.24, "LDA": 3.29, "HSE06": 5.05}, "lattice_constants_A": {"r²SCAN+rVV10": [5.162, 5.137, 5.107], "r²SCAN": [5.186, 5.148, 5.12], "PBEsol": [5.126, 5.163, 5.104], "LDA": [5.088, 5.083, 5.053], "HSE06": [5.164, 5.14, 5.107]}, "share_of_Hf_and_Zr_with_eight_bonds_of_those_that_vacancies_allow": {"r²SCAN+rVV10": 0.72, "r²SCAN": 0.72, "PBEsol": 0.36, "LDA": 0.82, "HSE06": 0.56}, "no_value": {"r²SCAN+rVV10": "It's unstable against some strain, so nothing that rests on its stiffness is given."}, "what_explains_them_in_r²SCAN+rVV10": {"volume_per_cation_site_A3": 33.86, "density_g_per_cm3": 6.266, "by_element": {"Gd": {"coordination": 7.8, "bond_A": 2.358, "bader_charge_e": 2.22, "mean_born_charge_e": 4.08, "shift_against_O_pm_per_MV_per_cm": 0.82}, "Zr": {"coordination": 6.8, "bond_A": 2.157, "bader_charge_e": 2.69, "mean_born_charge_e": 5.42, "shift_against_O_pm_per_MV_per_cm": 1.27}, "Ti": {"coordination": 4.7, "bond_A": 1.919, "bader_charge_e": 2.33, "mean_born_charge_e": 5.13, "shift_against_O_pm_per_MV_per_cm": 1.46}, "O": {"coordination": 3.4, "bond_A": 2.153, "bader_charge_e": -1.35, "mean_born_charge_e": -2.7}}, "largest_shear_stress_that_the_held_shape_leaves_GPa": 1.2, "anions'_mean_tetragonal_shift_along_a_b_c_A": [0.17, 0.09, 0.02], "vacancies'_and_guest_anions'_sites": [{"what": "anion vacancy", "bonded_sites": ["Ti", "Zr", "Zr", "Zr"], "nearest_dopant_A": 2.4, "nearest_vacancy_A": 5.3}, {"what": "anion vacancy", "bonded_sites": ["Zr", "Zr", "Zr", "Zr"], "nearest_dopant_A": 4.0, "nearest_vacancy_A": 5.3}], "effective_polar_frequency_per_cm": 248, "ions'_part_of_the_permittivity_33": {"linear": 32.1, "between fields of ±1 MV/cm": 32.2}}}, "monoclinic (P2₁/c)": {"mean_static_permittivity": {"r²SCAN+rVV10": 21.3, "r²SCAN": 22.8, "PBEsol": 21.9, "LDA": 20.2, "HSE06": 20.4}, "static_permittivity's_principal_values": {"r²SCAN+rVV10": [16.8, 21.5, 25.5], "r²SCAN": [17.2, 22.1, 29.1], "PBEsol": [17.4, 22.3, 26.0], "LDA": [16.5, 20.8, 23.2], "HSE06": [17.1, 21.2, 22.7]}, "mean_optical_permittivity": {"r²SCAN+rVV10": 4.83, "r²SCAN": 4.78, "PBEsol": 5.22, "LDA": 5.24, "HSE06": 4.42}, "Hill_bulk_and_shear_moduli_GPa": {"r²SCAN+rVV10": [143, 81]}, "gap_eV": {"r²SCAN+rVV10": 3.41, "r²SCAN": 3.37, "PBEsol": 2.99, "LDA": 3.0, "HSE06": 4.7}, "lattice_constants_A": {"r²SCAN+rVV10": [5.281, 5.171, 5.256], "r²SCAN": [5.332, 5.202, 5.253], "PBEsol": [5.292, 5.175, 5.238], "LDA": [5.23, 5.127, 5.203], "HSE06": [5.35, 5.208, 5.215]}, "what_explains_them_in_r²SCAN+rVV10": {"angles_deg": [90.0, 90.0, 98.9], "volume_per_cation_site_A3": 35.45, "density_g_per_cm3": 5.985, "by_element": {"Gd": {"coordination": 6.4, "bond_A": 2.289, "bader_charge_e": 2.2, "mean_born_charge_e": 4.06, "shift_against_O_pm_per_MV_per_cm": 0.6}, "Zr": {"coordination": 6.5, "bond_A": 2.139, "bader_charge_e": 2.67, "mean_born_charge_e": 5.25, "shift_against_O_pm_per_MV_per_cm": 0.64}, "Ti": {"coordination": 5.2, "bond_A": 1.954, "bader_charge_e": 2.32, "mean_born_charge_e": 4.89, "shift_against_O_pm_per_MV_per_cm": 0.89}, "O": {"coordination": 3.3, "bond_A": 2.133, "bader_charge_e": -1.34, "mean_born_charge_e": -2.62}}, "largest_shear_stress_that_the_held_shape_leaves_GPa": 1.3, "vacancies'_and_guest_anions'_sites": [{"what": "anion vacancy", "bonded_sites": ["Gd", "Ti", "Zr"], "nearest_dopant_A": 2.1, "nearest_vacancy_A": 2.6}, {"what": "anion vacancy", "bonded_sites": ["Gd", "Ti", "Zr"], "nearest_dopant_A": 2.1, "nearest_vacancy_A": 2.6}], "effective_polar_frequency_per_cm": 322, "ions'_part_of_the_permittivity_33": {"linear": 17.1, "between fields of ±1 MV/cm": 17.2}}}}, "changes": {"from": "ZrO2, stress-free", "the polar phase's mean static permittivity": {"r²SCAN+rVV10": 2.0, "r²SCAN": 2.0, "PBEsol": 2.1, "LDA": 2.9, "HSE06": 2.0, "methods_agree_on_the_sign": "yes"}, "the polar phase's e33, in C/m²": {"r²SCAN+rVV10": 0.99, "r²SCAN": 0.91, "PBEsol": 0.95, "LDA": 1.13, "HSE06": 0.87, "methods_agree_on_the_sign": "yes"}, "the polar phase's d33 with its plane clamped, in pm/V": {"r²SCAN+rVV10": 2.61, "r²SCAN": 2.36, "PBEsol": 2.59, "LDA": 3.02, "HSE06": 2.15, "methods_agree_on_the_sign": "yes"}, "the tetragonal phase's mean static permittivity": {"r²SCAN+rVV10": -14.2, "r²SCAN": -17.2, "PBEsol": -15.7, "LDA": -7.8, "HSE06": -20.3, "methods_agree_on_the_sign": "yes"}, "the monoclinic phase's mean static permittivity": {"r²SCAN+rVV10": 1.5, "r²SCAN": 2.7, "PBEsol": 1.3, "LDA": 0.7, "HSE06": 1.2, "methods_agree_on_the_sign": "yes"}}, "r²SCAN+rVV10_structure_of_the_polar_phase": {"cell_A": [[10.479, 0.0, 0.0], [0.0, 10.235, 0.0], [0.0, 0.0, 10.241]], "fractional_positions": {"Gd": "0.9964 0.9987 0.9996; 0.4969 0.5031 0.4959; 0.5069 0.2543 0.2489; 0.2565 0.5027 0.7479", "Zr": "0.9834 0.9933 0.4991; 0.0124 0.7667 0.7524; 0.9926 0.7550 0.2630; 0.9750 0.4859 0.9879; 0.9853 0.4853 0.5134; 0.0197 0.2485 0.7480; 0.0158 0.2607 0.2522; 0.7624 0.9918 0.7482; 0.7632 0.9942 0.2493; 0.7578 0.7519 0.0090; 0.7354 0.7523 0.5118; 0.7656 0.4861 0.2618; 0.7308 0.2598 0.0007; 0.7329 0.2512 0.4996; 0.4884 0.9909 0.9932; 0.4874 0.9916 0.4979; 0.5184 0.7588 0.2458; 0.4847 0.4948 0.0026; 0.5125 0.2644 0.7503; 0.2675 0.9962 0.7441; 0.2643 0.9874 0.2488; 0.2479 0.7634 0.9925; 0.2309 0.7573 0.4934; 0.2607 0.4935 0.2524; 0.2358 0.2662 0.0024; 0.2390 0.2591 0.4989", "Ti": "0.7682 0.4653 0.7445; 0.5051 0.7696 0.7452", "O": "0.8649 0.8539 0.8722; 0.8831 0.8513 0.6227; 0.8597 0.8593 0.3773; 0.8815 0.8615 0.1301; 0.8224 0.5954 0.8762; 0.8244 0.5869 0.6146; 0.9115 0.6069 0.3716; 0.8849 0.6211 0.1223; 0.8699 0.3530 0.8686; 0.8812 0.3515 0.6300; 0.8710 0.3572 0.3787; 0.8759 0.3636 0.1243; 0.9325 0.0848 0.8047; 0.8165 0.0859 0.5706; 0.9339 0.0936 0.3228; 0.8143 0.1034 0.0797; 0.6169 0.8575 0.8675; 0.6341 0.8998 0.6206; 0.6148 0.8809 0.3754; 0.6372 0.8970 0.1188; 0.5883 0.6620 0.6271; 0.6661 0.6419 0.3535; 0.5977 0.6513 0.0772; 0.6208 0.4077 0.8681; 0.6443 0.3852 0.6316; 0.6328 0.3862 0.3736; 0.6349 0.4013 0.1200; 0.6834 0.1564 0.8207; 0.5628 0.1613 0.5690; 0.6812 0.1445 0.3339; 0.5641 0.1619 0.0513; 0.3664 0.8672 0.8714; 0.3896 0.8555 0.6275; 0.3608 0.8450 0.3727; 0.3906 0.8563 0.1198; 0.4347 0.6266 0.8365; 0.3212 0.6071 0.5647; 0.4255 0.5959 0.2982; 0.3143 0.5971 0.0665; 0.3759 0.3616 0.8785; 0.3808 0.3508 0.6270; 0.3572 0.3633 0.3754; 0.3702 0.3664 0.1202; 0.4369 0.0897 0.8137; 0.3154 0.0845 0.5652; 0.4279 0.0687 0.3209; 0.3151 0.0870 0.0694; 0.1301 0.8847 0.8611; 0.1295 0.8851 0.6209; 0.1087 0.8947 0.3702; 0.1354 0.8529 0.1250; 0.0984 0.6398 0.8997; 0.0793 0.6368 0.6160; 0.1596 0.6523 0.3276; 0.1097 0.3811 0.8768; 0.1292 0.3805 0.6216; 0.1125 0.3926 0.3766; 0.1218 0.4202 0.1229; 0.1840 0.1533 0.8286; 0.0712 0.1515 0.5720; 0.1851 0.1584 0.3183; 0.0745 0.1793 0.0798"}}, "notes_on_the_results": {"doubts": ["In every method the polar cell lies 26 to 27% of the way from the pure phase to the antipolar phase, so its piezoelectric constants can be far from an undistorted one's.", "In r²SCAN+rVV10, r²SCAN, PBEsol and HSE06 the tetragonal cell has distorted with the cell's own period, and only 36 to 72% of the Hf and Zr that could have eight bonds keep them. That can halve its permittivity.", "In r²SCAN+rVV10 the tetragonal cell would deform if it were wholly free, so its permittivity is only that of a held cell. The other methods weren't tested for that."]}, "run_times": ["one phase's search with PET-MAD, and its r²SCAN+rVV10 relaxations in our DFT code, 6 runs (94 atoms): 675 to 3,855 s each on 8 vCPUs (AMD EPYC, Intel Xeon).", "r²SCAN+rVV10 relaxations and responses to fields and strains, for 3 phases, in our DFT code (94 atoms): 2,878 s on 16 vCPUs (AMD EPYC).", "the phases relaxed again in r²SCAN, in our DFT code, with steps from PET-MAD (94 atoms): 520 s on 8 vCPUs (Intel Xeon).", "r²SCAN relaxations and responses to fields and strains, for 3 phases, in our DFT code (94 atoms): 3,578 s on 16 vCPUs (Intel Xeon).", "the phases relaxed again in PBEsol, in our DFT code, with steps from PET-MAD (94 atoms): 230 s on 8 vCPUs (Intel Xeon).", "PBEsol relaxations and responses to fields and strains, for 3 phases, in our DFT code (94 atoms): 2,945 s on 16 vCPUs (Intel Xeon).", "the phases relaxed again in LDA, in our DFT code, with steps from PET-MAD (94 atoms): 410 s on 8 vCPUs (Intel Xeon).", "LDA relaxations and responses to fields and strains, for 3 phases, in our DFT code (94 atoms): 3,047 s on 16 vCPUs (Intel Xeon).", "HSE06 relaxations and responses to fields and strains, for 3 phases, in our DFT code (94 atoms): 402 s on one H100."]}